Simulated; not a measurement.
{"formula": "TbMnGe", "space_group": "Pnma", "property": "Bader charges", "method": {"name": "r²SCAN, with Bader's analysis of the density", "program": "our DFT code", "known_error": "In our tests on ten compounds of lanthanides with 4f in the core, our DFT code's charge on the lanthanide was 0.03 to 0.08 e higher than VASP's, and no other element's differed by more."}, "notes": ["A Bader charge is not an oxidation state: in a salt it's usually smaller, and in an alloy it also counts how the atoms share the space.", "Our own script averages the atoms' charges, and gives any maximum of the density on a bond between two like atoms of a non-metal or metalloid to those atoms.", "Electrons between the atoms, as in an electride, count as an atom's unless the density has a maximum there.", "The remaining notes are on the crystal's structure and ground state.", "Tb is calculated as trivalent, with its 4f electrons held in the core, so their moment and levels are left out. Its PAW file is pslibrary's, regenerated with an added f projector that was set by agreement with VASP.", "A non-collinear magnetic order, of which none was calculated, may be lower.", "r²SCAN can give a metal moments that are too large, or that the real one lacks, and can choose the wrong order.", "r²SCAN's large moments on Mn made several metals' volumes over 5% too large in our tests."], "caution": "The crystal's structure or ground state is in some doubt; see the notes after the results.", "values": {"mean_charges_e": {"Tb": 1.42, "Mn": 0.23, "Ge": -1.65}, "mean_basin_volumes_Å3": {"Tb": 18.1, "Mn": 16.5, "Ge": 25.7}}, "structure": {"cell": {"a": 7.116, "b": 4.149, "c": 8.156}, "sites": [["Tb", "4c", 0.0221, 0.25, 0.1757], ["Mn", "4c", 0.1398, 0.25, 0.5584], ["Ge", "4c", 0.2754, 0.25, 0.8807]], "relaxed_in": "r²SCAN", "starting_structure": "a calculated one from the Materials Project"}, "ground_state": {"method": "r²SCAN", "program": "our DFT code", "energy_above_hull_meV_per_atom": 0, "magnetic_order_without_4f_moments": "antiferromagnetic"}, "notes_on_the_results": {"notes": ["The remaining notes are on the crystal's structure and ground state.", "Learned potentials relaxed some other structures of this formula and put them higher, and DFT didn't calculate them, so one may still be lower.", "In its magnetic order, a distortion strains the crystal by up to 0.4% and shifts atoms by up to 0.01 Å, which is averaged out in the structure that is given."]}, "run_times": {"this_property": ["Our DFT code, r²SCAN single point with Bader charges (24 atoms, 180 k-points, spin-polarised): 2.5 min on 16 vCPUs (AMD EPYC)."]}}